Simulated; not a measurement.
{"formula": "ScNiSn", "space_group": "P-62m", "property": "dilute substitutional solute", "of": {"solute": "W"}, "method": {"name": "r²SCAN supercell, relaxed in a fixed cell and corrected for its strain", "program": "dft", "known_error": "In pure non-magnetic metals, plain r²SCAN missed 22 measured heats of solution by 0.13 eV on average and up to 0.5, 32 changes of volume by 0.6 Å³ and up to 3.8, with transition metals' the worst, and 18 bindings with a vacancy by 0.07 eV and up to 0.2, and all three heats at saturation were 0.3 to 0.7 eV too high; no compound was checked."}, "notes": ["One atom of W took the place of one of Sc or Sn or Ni in a supercell of 54 atoms that repeats every 10.1 Å, and the atoms were relaxed in the fixed cell. Each of four unlike sites was calculated.", "An element's sites are numbered in the order in which the structure lists them.", "The values leave out spin–orbit coupling."], "caution": "Some of these results are doubtful; see the notes after them.", "structure": {"cell": {"a": 7.188, "c": 3.529}, "sites": [["Sc", "3f", 0.396, 0, 0], ["Ni", "1a", 0, 0, 0], ["Ni", "2d", "1/3", "2/3", 0.5], ["Sn", "3g", 0.7297, 0, 0.5]], "relaxed_in": "r²SCAN", "starting_structure": "a calculated one from the Materials Project"}, "values": {"replaces": "Sc", "heat_of_solution_from_its_element_eV": 1.61, "chemical_potential_of_the_replaced_atom_for_that_heat_from_its_element_eV": -1.41, "heat_of_solution_at_saturation_eV": 1.61, "change_of_volume_Å3_per_solute_atom": -4.5}, "ground_state": {"method": "r²SCAN", "program": "dft", "energy_above_hull_meV_per_atom": 0, "magnetic_order": "none"}, "notes_on_the_results": {"notes": ["Its heat of solution on Sc is 1.61 eV, counted from bcc W (space group Im-3m). That is for the growth of the host that favours the solute most, with a chemical potential, counted from the element at 0 K, of −1.41 eV for Sc, in equilibrium with elemental Sn and solid Sc₃Ni₄Sn₃ from our own calculations. The heat would be 2.05 eV on Sn, 2.36 eV on Ni1 and 2.64 eV on Ni2, in the growth that favours each. So those differences needn't be site preferences. The W prefers the site of Sc to that of Ni1 by 0.78 eV where the host is grown poorest in Sc, the site of Sn to that of Sc by 0.02 eV where it is poorest in Sn, and the site of Sc to that of Ni1 by 0.73 eV where it is poorest in Ni. None of the compounds of W that were calculated would form first in that growth, so the heat at saturation is the same. The higher the heat at saturation, the less dissolves.", "With the W on Sc, relaxing moves the nearest atoms: 5 Ni by 0.08 to 0.30 Å inwards; 6 Sn by 0.03 Å inwards on average. The W ends 0.16 Å off the site, and as nearest neighbours has 5 Ni at 2.57 to 2.61 Å and 6 Sn at 2.97 to 3.03 Å. By the cell's stress and the host's bulk modulus, each atom of W would shrink the crystal by 4.5 Å³, or 26% of a mean atom's volume. The W has next to no moment.", "On Sn the W would change the volume by −3.0 Å³, has next to no moment, and has 4 Ni at 2.49 Å and 6 Sc at 3.02 to 3.12 Å. On Ni1 it would change the volume by +12.0 Å³, has a moment of 0.28 μB, and has 6 Sn at 2.75 Å and 3 Sc at 2.88 Å. On Ni2 it would change the volume by +9.2 Å³, has a moment of 0.34 μB, and has 3 Sn at 2.75 Å, 6 Sc at 2.83 Å and 1 Ni at 3.25 Å.", "No site between the atoms was calculated. Each cell was relaxed again after the W had been pushed 0.3 Å off its place, so that no symmetry could hold it. That lowered the cell's energy by 0.08 eV for the lone W on Sn, and the results above are for that form. A lower form may still have been missed. Zero-point motion and the entropy of vibrations are left out."]}, "run_times": {"this_property": ["Choice of a supercell: 2 s on 16 vCPUs (Intel Xeon).", "r²SCAN single point, 15 runs: from 38 s (9 atoms, 1,050 k-points) to 6.2 min (54 atoms, 175 k-points, spin-polarised) on 16 vCPUs (AMD EPYC), summing to 40 min.", "r²SCAN relaxation in a fixed cell, 15 runs (54 atoms, 3×3×3 k-mesh): from 41 s (5 steps) to 8.8 min (spin-polarised, 9 steps) on 16 vCPUs, summing to 38 min.", "Together these used 21 vCPU-hours.", "Its runs, timed or not, include those on the perfect crystal, but not any shared ones behind its elements' energies and its competing phases."]}}